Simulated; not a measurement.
{"formula": "Ca2MnCrO6", "space_group": "P-1", "property": "vacancy", "of": {"defect": "Cr vacancy", "site": ["Cr", "1h", 0.5, 0.5, 0.5], "charge": 0}, "method": {"name": "r²SCAN+U (U = 1.7 eV on Mn and 1 eV on Cr) supercell, relaxed in a fixed cell", "program": "dft", "known_error": ""}, "notes": ["It is in a ferrimagnetic supercell of 80 atoms that repeats every 10.5 Å.", "With a U, the energy of elemental Cr has a shift that is fitted to measured formation enthalpies.", "In the compound the chemical potential of Cr is at most its element's, and wherever it is lower, the vacancy costs less by as much.", "Only the neutral defect was calculated, though in a crystal with a gap a charged one may cost less.", "An element's sites are numbered in the order in which the structure lists them.", "The remaining notes are on the crystal's structure and ground state.", "In our tests on oxides, the gap in r²SCAN with a U missed measured ones by 0.5 eV on average, and was about as often too wide as too narrow.", "r²SCAN+U can choose the wrong magnetic order, or give one to a crystal that really has none.", "With a U, an order of the d orbitals can distort a crystal far more than it really does."], "caution": "The crystal's structure or ground state is in some doubt; see the notes after the results.", "structure": {"cell": {"a": 5.269, "b": 5.326, "c": 7.411, "alpha": 90.12, "beta": 90.13, "gamma": 90.14}, "sites": [["Ca", "2i", 0.0062, 0.5397, 0.2511], ["Ca", "2i", 0.4907, 0.0389, 0.2518], ["Mn", "1a", 0, 0, 0], ["Mn", "1b", 0, 0, 0.5], ["Cr", "1e", 0.5, 0.5, 0], ["Cr", "1h", 0.5, 0.5, 0.5], ["O", "2i", 0.0734, 0.0167, 0.7504], ["O", "2i", 0.2074, 0.2866, 0.0406], ["O", "2i", 0.2115, 0.2887, 0.4654], ["O", "2i", 0.284, 0.7916, 0.464], ["O", "2i", 0.2921, 0.7889, 0.034], ["O", "2i", 0.4362, 0.5109, 0.7495]], "relaxed_in": "r²SCAN+U (U = 1.7 eV on Mn and 1 eV on Cr)", "starting_structure": "a calculated one from the Open Quantum Materials Database"}, "values": {"formation_energy_with_its_atom_put_in_its_element_eV": 8.08, "element_as": "Cr's fitted energy", "change_of_net_moment_muB": -6.0}, "ground_state": {"method": "r²SCAN+U", "program": "dft", "energy_above_hull_meV_per_atom": 35, "magnetic_order": "ferrimagnetic"}, "notes_on_the_results": {"notes": ["Of the sites that DFT relaxed, the cheapest is Cr2.", "Relaxing moves the nearest atoms: 6 O by 0.14 Å outwards on average.", "The crystal's gap in r²SCAN+U is 0.52 eV, and the vacancy leaves 2.0 empty states in it, about 0.4 eV above the valence band.", "If Cr's charge in the crystal is +4, as was assumed, its vacancy leaves four holes. A U can hold them on single atoms, so relaxations were started with them on chosen atoms, and with none chosen. In the lowest, they go mainly to 2 Cr at 3.7 Å, 1 Cr at 5.3 Å and 1 Cr at 7.4 Å from the empty site. The moment within those atoms' spheres is 0.9 to 1.0 μB, against 1.7 in the crystal. Of the three starts, one ended in that state. The start on 2 Cr at 3.7 Å and 2 Cr at 5.3 Å ended with them partly on 2 Cr at 3.7 Å and 2 Cr at 5.3 Å, 0.12 eV higher. The start on 1 Cr at 3.7 Å, 2 Cr at 5.3 Å and 1 Cr at 6.4 Å ended with them on 2 Cr at 3.7 Å and 2 Cr at 5.3 Å, 0.12 eV higher. No start put a lone hole on a single anion. Other placements may be lower.", "A learned potential (PET-OMat) gave DFT its first guesses. It also pushed the atoms around this vacancy to look for other minima, and the lowest that it reached in that way led DFT to a higher form. Four further starting structures for DFT, on one of the sites, had a new bond between two of the vacancy's anions, or one anion moved into the empty site. Those gave no clearly lower form. Also relaxed: Cr1 from its first guess, 0.01 eV higher (its largest move is Ca's 0.21 Å); Cr1 from a pushed guess, 0.82 eV higher (its largest move is O's 1.19 Å and its shortest new contact is O–O at 1.41 Å); Cr2 from a pushed guess, 0.82 eV higher (its largest move is O's 1.21 Å and its shortest new contact is O–O at 1.42 Å); Cr2 from a starting structure with bonded anions, 1.02 eV higher; Cr2 from a starting structure with an anion in the empty site, 1.14 eV higher; Cr2 from a starting structure with bonded anions, 1.23 eV higher; Cr2 from a starting structure with an anion in the empty site, 1.32 eV higher.", "The remaining notes are on the crystal's structure and ground state.", "The crystal's structure is within 0.1 Å of space group P2_1/m.", "The crystal's relaxation began in space group P2_1/m with 20 atoms in the primitive cell, and didn't keep that symmetry.", "In rougher runs, whose k-points may differ, another magnetic order lies only 0.8 meV per Mn or Cr atom above the one that is given, and has a gap in r²SCAN+U that is about 0.4 eV wider."]}, "run_times": {"this_property": ["The learned potential PET-OMat, relaxations of a supercell with a vacancy (79 atoms, 2 defect positions): 68 s on 16 vCPUs (Intel Xeon).", "r²SCAN+U single point, 13 runs (spin-polarised): from 21 s (20 atoms, 192 k-points) to 7.7 min (80 atoms, 48 k-points) on 16 vCPUs, summing to 38 min.", "r²SCAN+U relaxation in a fixed cell, 27 runs (3×3×3 k-mesh, spin-polarised): from 3.7 min (79 atoms, 10 steps) to 29 min (79 atoms, 19 steps) on 16 vCPUs, summing to 5.1 h.", "Together these used 92 vCPU-hours.", "Its runs, timed or not, include those on the perfect crystal, but not any shared ones behind its element's energy."]}}